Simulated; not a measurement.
{"material": "amorphous SiO₂/largely crystalline HfO₂ with an oxide layer of 50% Hg and 50% Zr", "family": "dipole layers between amorphous silica and largely crystalline hafnia", "design": {"dopant": "Zr", "codopant": "Hg", "share": 50}, "added_cations_1e14_per_cm2": {"Hg": 3.63, "Zr": 3.63}, "method": "Learned potentials made this structure. NEP89 quenched the two films, and PET-MAD relaxed them, and then, with every mass set to 25 u, melted the middle of the stack at 5000 K, held it at 3200 K for 4.5 ps, cooled it to 1400 K in 9 ps and then to 100 K, and relaxed it. r²SCAN at 500 eV (PAW, Γ point, dipole correction) then relaxed it for up to 12 steps, towards 0.12 eV/Å. Atoms tagged 0 stayed where the potentials put them, and those tagged 2 moved as one body. The undoped stacks' and crystalline oxides' values were calculated beforehand in the DFT code, with the same PAW files. A threshold shift is the vacuum step of a blank, which is the same stack with a layer of HfO₂, less this stack's.", "check_against_measurements": "This method missed its check: for six elements, differences between mean shifts were 0.32 V off, where 0.25 was allowed and predicting no change gives 0.44. That supports a large change's direction, and not its size. The other quantities are unchecked. No measured shift was compared for Hg. No measured shift was compared for Zr.", "limits": "There is no silicon channel, gate metal or fixed charge, and the layer was put at the interface by hand. The potentials have no explicit long-range electrostatics. PET-MAD's energies favour large dipoles more than r²SCAN's do, so it probably exaggerates differences between layers. The slab's free faces can set its gap. The melt's height is fixed by an assumed volume for each oxide, which the added thickness mostly repeats.", "note": "This is one small glass. Its step scatters from glass to glass by 0.6 to 1.2 V, depending on the layer, so only the mean of many is a prediction. A state's shares are as the DFT code divides it among the atoms, and another division would give other shares.", "zero_of_the_shifts": "The blank only adds HfO₂ to HfO₂, which should shift nothing, yet its vacuum step lies 0.26 ± 0.05 V from that of the stack with no layer, for an unknown cause. So the zero of these shifts is unsure by about that much, and those from the blank were mostly more negative than the measured ones.", "left_out_of_the_mean_because": "the gap was under 0.2 eV", "r2SCAN": {"vacuum_step_hafnia_less_silica_eV": -1.361, "slab_gap_eV": 0.033, "highest_filled_state_shares": {"O": 0.92, "Si": 0.0, "Hf": 0.03, "Hg": 0.03, "Zr": 0.01}, "lowest_empty_state_shares": {"O": 0.95, "Si": 0.0, "Hf": 0.03, "Hg": 0.01, "Zr": 0.0}, "threshold_shift_V": -0.545, "largest_force_left_eV_per_angstrom": 0.603, "dopants": {"Hg": {"effective_coordination_number": 2.37, "oxygen_bond_angstrom": 2.266, "share_of_its_oxygens_on_Si": 0.7, "share_of_its_oxygens_on_Hf": 0.3}, "Zr": {"effective_coordination_number": 5.16, "oxygen_bond_angstrom": 2.067, "share_of_its_oxygens_on_Si": 0.14, "share_of_its_oxygens_on_Hf": 0.81}}, "Si_O_Si_bridges": 43, "oxygens_on_one_Si": 10, "O_O_bonds": 0}, "structure_from_the_learned_potentials": {"cell_angstrom": [10.5, 10.5, 29.0], "elements": "O O O O O Si O Si O O O O Si O Si O Si O Si O O O O Si O Si Si Si O Si O O O Si O Si Si O Si Si O O Si O O Si O Si O O O O O O O Si Si O O O O Si O O O O O O Si O O Si O Hf O O O O Hf Hf O O Hf O O Hf O O Hf O Hf O O O O O Hf O Hf O O O O O O O Hf O O O Hf Hf Hf O O Hf O Hf Hf O O O Hf Hf Hf O O O O O O Hf Hf Hf O O Hf O O O O O O Hf O Hg O Hg O O O Hg O Zr Zr Zr O O Zr O O Hg O O", "tags": "00010111010101100110000000010110111000000010110111001100010111111011110112222121121122112121222212112222122121122112121222111122211211121111121211111111111111111111", "positions_angstrom": [[1.98, 3.914, 7.83], [7.871, 2.614, 7.948], [5.545, 5.747, 6.452], [5.732, 8.491, 10.415], [4.013, 0.08, 5.871], [3.776, 2.808, 11.525], [3.382, 5.556, 9.662], [2.199, 5.35, 10.72], [9.98, 6.447, 5.07], [0.278, 9.238, 11.569], [4.756, 4.007, 8.219], [6.972, 1.044, 11.124], [0.583, 4.335, 8.559], [7.355, 9.897, 9.093], [0.827, 9.223, 13.125], [0.914, 9.46, 8.809], [7.845, 2.907, 6.332], [1.917, 6.83, 11.355], [2.845, 0.394, 9.766], [8.814, 4.104, 5.811], [8.344, 1.584, 5.497], [6.611, 7.559, 8.129], [1.002, 4.284, 5.416], [5.262, 9.753, 6.488], [1.362, 9.98, 6.295], [8.335, 0.04, 6.019], [10.143, 5.045, 5.91], [0.316, 10.179, 10.23], [5.351, 8.254, 5.864], [5.681, 7.093, 11.227], [1.412, 0.829, 10.412], [2.798, 0.661, 8.123], [2.531, 3.962, 11.543], [7.916, 10.386, 10.518], [2.191, 10.317, 15.937], [9.176, 7.733, 5.708], [5.084, 4.227, 6.65], [10.095, 8.07, 7.005], [2.203, 3.553, 6.242], [0.196, 9.522, 7.36], [6.27, 3.27, 6.082], [4.989, 9.603, 8.075], [0.713, 0.293, 15.587], [9.394, 0.018, 7.274], [8.401, 3.074, 10.694], [4.8, 4.759, 9.649], [2.123, 1.965, 5.937], [2.932, 8.135, 11.567], [9.394, 0.366, 10.054], [5.826, 5.922, 10.094], [6.756, 10.362, 6.359], [8.835, 9.25, 5.09], [2.394, 8.846, 12.928], [0.651, 0.113, 13.915], [10.26, 2.956, 8.732], [2.582, 0.539, 6.524], [6.294, 7.138, 6.581], [3.086, 9.326, 10.407], [7.734, 7.048, 5.9], [6.812, 6.866, 12.306], [6.844, 3.013, 12.938], [7.794, 2.2, 11.945], [9.01, 1.485, 12.712], [9.526, 6.449, 12.308], [3.76, 1.493, 10.528], [10.331, 5.324, 7.512], [4.958, 3.672, 10.825], [0.795, 5.064, 9.966], [8.677, 3.328, 9.126], [3.978, 2.394, 13.058], [3.7, 4.014, 5.833], [6.147, 8.872, 8.934], [8.251, 4.882, 8.931], [1.94, 7.522, 22.402], [5.438, 0.839, 23.93], [0.19, 1.152, 22.104], [5.436, 3.646, 23.868], [3.616, 5.485, 18.321], [8.941, 2.272, 22.398], [3.644, 8.948, 16.416], [8.655, 7.512, 20.295], [1.938, 0.839, 23.925], [3.534, 3.884, 19.714], [5.747, 10.363, 19.596], [5.441, 8.899, 23.876], [5.441, 7.523, 22.407], [0.151, 1.891, 18.458], [10.494, 8.121, 14.02], [3.691, 10.187, 23.502], [1.956, 10.295, 19.714], [0.191, 10.189, 23.5], [4.216, 10.379, 17.698], [3.689, 1.153, 22.11], [8.94, 6.086, 23.928], [5.435, 6.085, 23.93], [7.194, 8.931, 21.925], [6.511, 3.31, 14.884], [0.189, 6.405, 22.108], [6.96, 6.846, 16.022], [7.28, 7.834, 18.134], [1.938, 6.085, 23.923], [3.689, 6.406, 22.108], [1.936, 3.646, 23.863], [7.189, 6.407, 22.115], [1.956, 7.514, 16.469], [3.683, 3.675, 21.913], [0.187, 4.935, 23.492], [5.461, 2.48, 20.206], [0.189, 8.926, 21.922], [9.0, 10.106, 19.441], [0.102, 3.646, 19.753], [3.686, 4.936, 23.494], [5.438, 2.271, 22.401], [5.683, 2.0, 16.12], [0.078, 7.278, 18.234], [7.191, 10.189, 23.506], [3.833, 2.708, 18.212], [1.938, 2.271, 22.394], [7.346, 9.076, 19.775], [1.943, 8.897, 23.871], [8.938, 3.647, 23.866], [0.184, 3.677, 21.909], [0.005, 7.85, 16.23], [2.009, 6.757, 18.648], [0.126, 0.561, 19.924], [6.353, 5.219, 15.132], [7.188, 3.68, 21.915], [7.19, 1.156, 22.116], [8.941, 8.898, 23.88], [9.172, 2.229, 20.402], [5.345, 4.986, 20.04], [7.188, 4.936, 23.499], [7.013, 3.848, 19.774], [5.35, 1.508, 18.099], [1.618, 4.982, 19.624], [8.944, 0.84, 23.927], [8.801, 6.328, 18.646], [1.828, 2.516, 20.352], [4.678, 9.385, 14.798], [8.064, 9.263, 11.633], [0.175, 1.794, 15.825], [3.698, 8.929, 21.92], [5.474, 7.815, 20.264], [8.941, 7.525, 22.408], [2.182, 7.682, 20.343], [0.482, 5.273, 13.634], [7.356, 2.476, 18.233], [8.752, 5.804, 10.609], [9.836, 4.316, 17.87], [8.836, 4.846, 20.063], [8.347, 3.16, 15.443], [4.327, 0.601, 13.927], [10.178, 9.769, 16.348], [8.377, 7.93, 12.997], [3.731, 9.453, 19.8], [9.184, 2.619, 17.167], [6.984, 5.346, 18.14], [3.625, 8.054, 18.391], [5.301, 6.577, 18.652], [8.976, 6.551, 16.428], [4.254, 7.289, 11.945], [10.268, 2.787, 13.746], [5.146, 7.352, 16.625], [7.597, 8.173, 14.751]]}, "structure_after_r2SCAN": {"cell_angstrom": [10.5, 10.5, 29.0], "elements": "O O O O O Si O Si O O O O Si O Si O Si O Si O O O O Si O Si Si Si O Si O O O Si O Si Si O Si Si O O Si O O Si O Si O O O O O O O Si Si O O O O Si O O O O O O Si O O Si O Hf O O O O Hf Hf O O Hf O O Hf O O Hf O Hf O O O O O Hf O Hf O O O O O O O Hf O O O Hf Hf Hf O O Hf O Hf Hf O O O Hf Hf Hf O O O O O O Hf Hf Hf O O Hf O O O O O O Hf O Hg O Hg O O O Hg O Zr Zr Zr O O Zr O O Hg O O", "tags": "00010111010101100110000000010110111000000010110111001100010111111011110112222121121122112121222212112222122121122112121222111122211211121111121211111111111111111111", "positions_angstrom": [[1.98, 3.914, 7.83], [7.871, 2.614, 7.948], [5.545, 5.747, 6.452], [5.794, 8.518, 10.427], [4.013, 0.08, 5.871], [3.776, 2.88, 11.459], [3.422, 5.634, 9.626], [2.217, 5.428, 10.659], [9.98, 6.447, 5.07], [0.459, 9.392, 11.631], [4.756, 4.007, 8.219], [7.262, 0.616, 11.546], [0.583, 4.335, 8.559], [7.341, 9.966, 9.12], [1.047, 9.399, 13.146], [0.914, 9.46, 8.809], [7.845, 2.907, 6.332], [1.948, 6.903, 11.33], [2.907, 0.432, 9.751], [8.814, 4.104, 5.811], [8.344, 1.584, 5.497], [6.611, 7.559, 8.129], [1.002, 4.284, 5.416], [5.262, 9.753, 6.488], [1.362, 9.98, 6.295], [8.335, 0.04, 6.019], [10.143, 5.045, 5.91], [0.397, 10.221, 10.217], [5.351, 8.254, 5.864], [5.764, 7.104, 11.213], [1.469, 0.897, 10.359], [2.798, 0.661, 8.123], [2.528, 4.02, 11.466], [8.063, 10.157, 10.53], [2.616, 10.759, 16.008], [9.176, 7.733, 5.708], [5.084, 4.227, 6.65], [10.095, 8.07, 7.005], [2.203, 3.553, 6.242], [0.196, 9.522, 7.36], [6.27, 3.27, 6.082], [4.989, 9.603, 8.075], [1.093, 0.626, 15.595], [9.394, 0.018, 7.274], [8.275, 2.748, 10.64], [4.831, 4.813, 9.623], [2.123, 1.965, 5.937], [3.019, 8.169, 11.545], [9.451, 0.35, 10.077], [5.891, 5.942, 10.073], [6.756, 10.362, 6.359], [8.835, 9.25, 5.09], [2.574, 8.879, 12.947], [1.067, 0.3, 13.958], [10.26, 2.956, 8.732], [2.582, 0.539, 6.524], [6.294, 7.138, 6.581], [3.147, 9.372, 10.399], [7.734, 7.048, 5.9], [6.866, 6.897, 12.325], [6.985, 2.844, 12.999], [7.967, 1.995, 12.039], [9.342, 1.624, 12.781], [9.435, 6.032, 12.862], [3.825, 1.543, 10.494], [10.331, 5.324, 7.512], [4.979, 3.745, 10.82], [0.807, 5.136, 9.931], [8.689, 3.228, 9.168], [3.917, 2.508, 13.01], [3.7, 4.014, 5.833], [6.172, 8.891, 8.928], [8.397, 4.821, 9.225], [2.266, 8.071, 22.454], [5.764, 1.388, 23.982], [0.516, 1.701, 22.155], [5.763, 4.195, 23.92], [3.941, 5.961, 18.391], [9.267, 2.821, 22.449], [3.992, 9.258, 16.432], [8.998, 8.058, 20.326], [2.264, 1.388, 23.977], [3.809, 4.398, 19.77], [5.999, 10.909, 19.513], [5.768, 9.448, 23.928], [5.767, 8.072, 22.458], [0.456, 2.358, 18.514], [10.675, 8.32, 14.03], [4.017, 10.736, 23.553], [2.217, 10.816, 19.751], [0.518, 10.738, 23.551], [4.564, 10.799, 17.758], [4.016, 1.702, 22.162], [9.266, 6.636, 23.979], [5.761, 6.634, 23.982], [7.52, 9.48, 21.977], [6.843, 3.545, 14.86], [0.516, 6.954, 22.16], [7.224, 7.092, 15.996], [7.549, 8.316, 18.215], [2.264, 6.634, 23.975], [4.016, 6.955, 22.159], [2.262, 4.195, 23.914], [7.515, 6.956, 22.166], [2.32, 7.923, 16.47], [4.009, 4.224, 21.964], [0.513, 5.484, 23.544], [5.878, 2.909, 20.247], [0.516, 9.475, 21.974], [9.257, 10.648, 19.508], [0.417, 4.164, 19.775], [4.012, 5.485, 23.546], [5.765, 2.82, 22.453], [5.974, 2.345, 16.137], [0.418, 7.675, 18.22], [7.517, 10.738, 23.558], [4.176, 3.19, 18.299], [2.265, 2.82, 22.446], [7.664, 9.527, 19.831], [2.269, 9.446, 23.923], [9.264, 4.196, 23.918], [0.511, 4.226, 21.961], [0.337, 8.158, 16.175], [2.331, 7.232, 18.685], [0.386, 1.074, 20.011], [6.651, 5.464, 15.109], [7.514, 4.229, 21.967], [7.516, 1.706, 22.168], [9.268, 9.447, 23.931], [9.457, 2.786, 20.438], [5.693, 5.405, 20.086], [7.514, 5.486, 23.55], [7.424, 4.313, 19.793], [5.699, 2.022, 18.108], [1.934, 5.504, 19.69], [9.271, 1.389, 23.979], [9.106, 6.855, 18.672], [2.149, 3.048, 20.389], [4.963, 9.643, 14.776], [8.425, 8.798, 11.252], [0.513, 2.112, 15.815], [4.024, 9.478, 21.972], [5.794, 8.339, 20.312], [9.267, 8.074, 22.459], [2.515, 8.233, 20.362], [1.203, 5.44, 14.013], [7.7, 2.957, 18.229], [8.837, 5.421, 11.062], [10.154, 4.753, 17.876], [9.182, 5.383, 20.085], [8.683, 3.424, 15.407], [4.513, 0.795, 13.821], [10.586, 10.068, 16.344], [8.568, 7.803, 12.95], [3.915, 9.89, 19.89], [9.561, 3.039, 17.161], [7.31, 5.807, 18.171], [3.96, 8.512, 18.424], [5.645, 7.035, 18.724], [9.222, 7.01, 16.491], [4.309, 7.26, 11.903], [10.484, 3.098, 13.67], [5.468, 7.708, 16.678], [7.757, 8.349, 14.625]]}, "run_times": ["melt and quench of 2 cells with the learned potential PET-MAD, 64 runs (164 atoms): 2,432 to 6,068 s each on 4 vCPUs (AMD EPYC, Intel Xeon).", "r²SCAN relaxation, 117 runs (164 atoms): 139 to 2,108 s each on 16 vCPUs (AMD EPYC, Intel Xeon).", "HSE06 single point, 2 runs (164 atoms): 415 to 482 s each on 16 vCPUs (AMD EPYC)."]}